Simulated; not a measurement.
{"formula": "BHSe", "space_group": "C2/m", "property": "relaxed structure and formation energy", "method": {"name": "r²SCAN+rVV10", "program": "dft", "known_error": "On molecular and organic crystals with hydrogen in our tests, none with a Hubbard U, it put 14 formation energies 0.1 eV per atom below their measured enthalpies, and made volumes 5% too small, on average. Its competing phases and elements may have used any of our builds. Put on one zero, their energies agreed within 0.13 meV per atom in nine of ten, but about one magnetic run in fifty ended in another state."}, "notes": ["A learned potential took the relaxation's first steps, and DFT finished it. No distortion of lower symmetry was looked for, except any that an order of spins or orbitals brings, so the crystal may be unstable against one.", "The hull is built from a list of measured and predicted phases of these elements, in the same method. Most of those were relaxed by a learned potential and then loosely by DFT, which in a few left the potential's cell as it was.", "The formation energy leaves out zero-point energy, which matters with so much hydrogen.", "Our list of phases has no other structure of this formula, so none was compared.", "The gap in r²SCAN+rVV10 is typically 20 to 30% too narrow, by our tests."], "values": {"formation_energy_eV_per_atom": -0.094, "energy_above_hull_meV_per_atom": 67, "cohesive_energy_eV_per_atom": 3.87, "band_gap_eV": 2.6, "gap_is_direct": false, "least_direct_gap_eV": 2.64, "density_g_per_cm3": 3.42, "volume_Å3_per_atom": 14.71, "magnetic_order": "none", "dimensions_of_bonding": 1, "is_polar": false, "nearest_neighbours_Å": {"B–H": 1.19, "B–Se": 2.08}, "neighbours": {"B": "1 H at 1.19 Å and 3 Se (2 at 2.08 and 1 at 2.12 Å)", "H": "1 B at 1.19 Å", "Se": "3 B (2 at 2.08 and 1 at 2.12 Å)"}, "lowest_mixture_of_other_formulas": [{"formula": "BH3Se", "space_group": "Pmc2_1", "share_of_atoms": 0.556, "formation_energy_eV_per_atom": -0.1, "structure_is_from": "Alexandria"}, {"formula": "BSe", "space_group": "C2/m", "share_of_atoms": 0.444, "formation_energy_eV_per_atom": -0.238, "structure_is_from": "our own calculations"}], "energy_above_that_mixture_meV_per_atom": 67}, "structure": {"cell": {"a": 11.121, "b": 3.261, "c": 4.867, "beta": 90.52}, "sites": [["B", "4i", 0.1549, 0, 0.435], ["H", "4i", 0.0764, 0, 0.2671], ["Se", "4i", 0.336, 0, 0.3006]], "relaxed_in": "r²SCAN+rVV10", "before_relaxation": {"source": "a calculated one from the Alexandria database", "space_group": "C2/m", "cell": {"a": 12.425, "b": 3.274, "c": 5.592, "beta": 103.79}, "sites": [["B", "4i", 0.1623, 0, 0.3951], ["H", "4i", 0.0897, 0, 0.2108], ["Se", "4i", 0.3306, 0, 0.3692]]}}, "notes_on_the_results": {"notes": ["Through its 1 H and 3 Se, B shares edges with 2 B, and corners with 2 B (B–Se–B 103°).", "The strongest bonds, judged by their lengths, form chains, and the shortest contact between those is H–H at 2.85 Å. Between atoms other than H it is B–B at 3.51 Å.", "The formation energy is relative to α-rhombohedral B, H₂ molecules and trigonal Se.", "No moments survive from a start with parallel spins.", "The band gap is indirect, from the zone-boundary point k = (1, 0, 0) to the zone-boundary point k = (1, 0, −0.5). The least direct gap lies at the zone-boundary point k = (1, 0, −0.5). Here k is in the reciprocal axes of the conventional cell."]}, "run_times": {"relaxation_and_ground_state": ["The learned potential PET-MAD, first guess at the structure, which DFT may not use (6 atoms): 11 s on 4 vCPUs (Intel Xeon).", "r²SCAN+rVV10 single point (6 atoms, 120 k-points, spin-polarised): 4 s on 4 vCPUs (AMD EPYC).", "r²SCAN+rVV10 relaxation, 2 runs (6 atoms): 11 s (135 k-points, 3 steps) and 19 s (120 k-points, 14 steps) on 4 vCPUs (Intel Xeon).", "r²SCAN+rVV10 relaxation (6 atoms, 480 k-points, 4 steps): 9 s on 16 vCPUs (Intel Xeon).", "r²SCAN+rVV10 single point with band energies, 2 runs (6 atoms, 135 k-points): 3 s (bands at 20 k-points) and 8 s (bands at 198 k-points) on 4 vCPUs.", "Together these used 6.1 vCPU-minutes."]}}